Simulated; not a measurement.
{"material": "amorphous SiO₂/largely crystalline HfO₂ with an oxide layer of 50% Dy and 50% Pr", "family": "dipole layers between amorphous silica and largely crystalline hafnia", "design": {"dopant": "Pr", "codopant": "Dy", "share": 50}, "added_cations_1e14_per_cm2": {"Dy": 3.63, "Pr": 3.63}, "method": "Learned potentials made this structure. NEP89 quenched the two films, and PET-MAD relaxed them, and then, with every mass set to 25 u, melted the middle of the stack at 5000 K, held it at 3200 K for 4.5 ps, cooled it to 1400 K in 9 ps and then to 100 K, and relaxed it. r²SCAN in our DFT code at 500 eV (PAW, Γ point, dipole correction) then relaxed it for up to 12 steps, towards 0.12 eV/Å. Atoms tagged 0 stayed where the potentials put them, and those tagged 2 moved as one body. The undoped stacks' and crystalline oxides' values were calculated beforehand in our DFT code, with the same PAW files. A threshold shift is the vacuum step of a blank, which is the same stack with a layer of HfO₂, less this stack's. The learned potential is poor for open 4f shells, so it melted Y in place of Dy, and only the DFT relaxation tells the two apart. There Dy is trivalent, with its 4f electrons held in the core, so their levels are left out of the gap. The learned potential is poor for open 4f shells, so it melted La in place of Pr, and only the DFT relaxation tells the two apart. There Pr is trivalent, with its 4f electrons held in the core, so their levels are left out of the gap.", "check_against_measurements": "This method missed its check: for six elements, differences between mean shifts were 0.32 V off, where 0.25 was allowed and predicting no change gives 0.44. That supports a large change's direction, and not its size. The other quantities are unchecked. Measured with Dy alone, in other stacks: about −0.25 V from a 1 nm cap, of which an unknown share reached the interface (Van Elshocht et al., Journal of Vacuum Science and Technology B 27, 209, 2009). No measured shift was compared for Pr.", "limits": "There is no silicon channel, gate metal or fixed charge, and the layer was put at the interface by hand. The potentials have no explicit long-range electrostatics. PET-MAD's energies favour large dipoles more than r²SCAN's do, so it probably exaggerates differences between layers. The slab's free faces can set its gap. The melt's height is fixed by an assumed volume for each oxide, which the added thickness mostly repeats.", "note": "This is one small glass. Its step scatters from glass to glass by 0.6 to 1.2 V, depending on the layer, so only the mean of many is a prediction. A state's shares are as our DFT code divides it among the atoms, and another division would give other shares.", "caution": "Some of these results are doubtful; see the notes after them.", "zero_of_the_shifts": "The blank only adds HfO₂ to HfO₂, which should shift nothing, yet its vacuum step lies 0.26 ± 0.05 V from that of the stack with no layer, for an unknown cause. So the zero of these shifts is unsure by about that much, and those from the blank were mostly more negative than the measured ones.", "threshold_shift_of_all_cells_V": {"mean": -0.549, "standard_error": 0.068, "cells": 128, "mean_from_the_stack_with_no_layer": -0.284}, "r2SCAN": {"vacuum_step_hafnia_less_silica_eV": -0.653, "slab_gap_eV": 4.342, "highest_filled_state_shares": {"O": 0.95, "Si": 0.0, "Hf": 0.04, "Dy": 0.0, "Pr": 0.0}, "lowest_empty_state_shares": {"O": 0.62, "Si": 0.06, "Hf": 0.07, "Dy": 0.1, "Pr": 0.15}, "threshold_shift_V": -1.027, "largest_force_left_eV_per_angstrom": 0.204, "dopants": {"Dy": {"effective_coordination_number": 4.89, "oxygen_bond_angstrom": 2.218, "share_of_its_oxygens_on_Si": 0.22, "share_of_its_oxygens_on_Hf": 0.72}, "Pr": {"effective_coordination_number": 5.0, "oxygen_bond_angstrom": 2.381, "share_of_its_oxygens_on_Si": 0.47, "share_of_its_oxygens_on_Hf": 0.47}}, "Si_O_Si_bridges": 44, "oxygens_on_one_Si": 8, "O_O_bonds": 0}, "structure_from_the_learned_potentials": {"cell_angstrom": [10.5, 10.5, 30.0], "elements": "O O Si O O Si O Si Si O O O Si O O O O O O O O O O Si O O O O O Si Si O Si Si O O O O Si O O O O Si Si O Si Si Si O O Si Si O Si O O O Si O O O Si O Si O O Si O O O Si O O Hf O O O Hf O Hf O O O O O O Hf O O Hf O O O O O Hf O Hf O Hf O Hf O Hf Hf O Hf Hf Hf O Hf O O Hf O O Hf O Hf O Hf O O O O O O O O Hf Hf O Hf O O O O Hf O Hf O O O O Dy O Dy O O Pr O Pr O Dy Pr Dy O Pr O O O O O", "tags": "10111001000001111011110001100110010111100010001010000010110100100001101012122121121112211211112112221122221222212121212211221221111211122221121211111111111111111111", "positions_angstrom": [[6.974, 7.748, 11.853], [4.267, 9.809, 9.065], [3.09, 1.262, 12.064], [2.72, 3.746, 14.354], [1.848, 2.157, 12.514], [1.011, 0.326, 7.018], [6.202, 9.382, 7.145], [9.447, 9.402, 12.92], [4.406, 6.244, 7.487], [1.91, 1.123, 5.917], [3.037, 5.492, 7.878], [6.726, 3.792, 5.457], [10.164, 8.204, 6.905], [1.08, 6.462, 10.3], [9.26, 7.943, 13.637], [2.984, 10.285, 12.814], [8.737, 3.87, 11.634], [7.624, 4.59, 7.875], [2.178, 9.09, 10.619], [5.941, 10.207, 12.457], [4.526, 1.883, 12.584], [2.989, 1.043, 10.47], [8.337, 10.475, 8.136], [10.288, 6.881, 9.447], [7.386, 8.302, 9.184], [1.963, 4.05, 9.67], [8.742, 9.491, 11.399], [5.408, 3.419, 7.739], [9.9, 5.67, 8.441], [1.96, 9.096, 12.237], [5.863, 8.606, 12.705], [10.489, 1.35, 7.724], [3.357, 1.663, 6.443], [1.911, 5.179, 10.832], [8.288, 2.269, 6.804], [1.176, 4.668, 12.213], [3.35, 5.724, 11.328], [6.54, 1.914, 14.12], [8.015, 8.219, 10.702], [9.252, 4.658, 5.953], [2.946, 2.609, 7.724], [0.332, 9.541, 6.292], [4.523, 8.005, 12.032], [2.288, 4.052, 8.053], [7.985, 3.82, 6.485], [8.599, 2.178, 9.439], [7.857, 2.932, 10.697], [4.647, 9.438, 7.524], [2.791, 10.184, 9.594], [0.233, 6.815, 6.27], [1.908, 10.267, 8.242], [6.268, 4.406, 8.728], [8.918, 1.454, 8.042], [4.84, 5.424, 6.121], [6.123, 1.3, 12.687], [10.433, 8.205, 8.52], [2.231, 7.632, 12.9], [6.572, 3.828, 10.168], [7.622, 9.087, 7.799], [9.131, 7.019, 10.595], [4.16, 0.255, 6.671], [5.475, 5.844, 8.695], [1.489, 3.489, 13.396], [4.175, 7.852, 7.277], [10.364, 5.351, 6.909], [8.543, 8.26, 6.746], [1.026, 4.237, 7.052], [3.617, 6.761, 12.56], [8.12, 4.642, 14.938], [4.233, 2.712, 5.527], [7.107, 1.754, 11.522], [5.255, 3.833, 6.142], [0.383, 5.893, 18.945], [6.722, 0.722, 24.482], [9.674, 4.246, 19.112], [6.725, 4.221, 24.492], [1.471, 0.72, 24.483], [4.306, 1.547, 16.098], [2.766, 9.462, 24.114], [3.032, 6.197, 18.672], [6.947, 5.969, 20.358], [9.492, 2.469, 22.723], [5.622, 0.706, 20.893], [7.237, 7.03, 16.26], [5.611, 4.265, 20.843], [9.164, 7.721, 24.535], [6.77, 5.968, 22.531], [6.823, 2.48, 20.454], [8.099, 4.075, 20.347], [6.767, 9.471, 22.525], [1.812, 5.988, 20.395], [0.477, 9.411, 18.847], [2.93, 7.776, 20.61], [2.811, 4.235, 20.516], [6.771, 2.478, 22.529], [8.344, 5.948, 18.668], [7.517, 5.141, 16.786], [1.519, 5.966, 22.531], [2.769, 2.465, 24.116], [6.723, 7.722, 24.484], [7.011, 9.454, 20.31], [0.33, 4.174, 20.884], [8.018, 9.468, 24.109], [4.239, 9.464, 22.723], [0.105, 0.719, 23.009], [8.019, 2.467, 24.113], [8.116, 7.657, 20.594], [8.019, 5.968, 24.116], [2.768, 5.963, 24.118], [0.104, 7.718, 23.01], [3.912, 7.715, 24.541], [4.278, 0.768, 19.241], [3.917, 4.214, 24.543], [8.093, 0.917, 20.078], [5.353, 7.716, 23.013], [0.364, 7.73, 20.827], [4.241, 5.966, 22.73], [9.673, 0.546, 18.845], [1.47, 7.715, 24.486], [0.108, 4.219, 23.013], [3.013, 2.317, 18.803], [1.769, 9.515, 20.466], [9.163, 0.716, 24.534], [9.49, 9.47, 22.717], [5.577, 4.635, 16.414], [3.911, 0.71, 24.536], [1.521, 2.475, 22.53], [4.029, 8.026, 16.898], [9.225, 0.67, 16.906], [0.364, 0.653, 20.814], [4.364, 7.776, 19.093], [5.358, 4.218, 23.017], [3.057, 9.571, 18.763], [1.682, 2.459, 20.376], [5.688, 6.119, 18.795], [4.244, 2.468, 22.729], [1.517, 9.466, 22.527], [9.167, 4.216, 24.537], [5.353, 0.716, 23.011], [8.396, 9.291, 18.727], [9.597, 7.631, 19.133], [1.474, 4.218, 24.491], [0.15, 2.423, 18.927], [9.491, 5.968, 22.727], [0.511, 9.642, 12.569], [1.723, 8.299, 17.229], [5.639, 2.363, 18.878], [4.293, 4.229, 18.912], [0.046, 3.468, 14.113], [5.627, 7.739, 20.82], [9.297, 5.462, 13.129], [8.705, 3.608, 17.405], [8.868, 2.22, 15.194], [2.93, 0.723, 20.757], [5.17, 6.791, 15.628], [8.6, 8.917, 15.932], [4.713, 3.183, 14.906], [4.263, 6.03, 13.816], [3.921, 10.087, 15.311], [10.081, 7.702, 17.077], [8.936, 0.011, 13.983], [5.839, 8.475, 14.31], [1.87, 9.547, 15.657], [5.602, 9.543, 18.889]]}, "structure_after_r2SCAN": {"cell_angstrom": [10.5, 10.5, 30.0], "elements": "O O Si O O Si O Si Si O O O Si O O O O O O O O O O Si O O O O O Si Si O Si Si O O O O Si O O O O Si Si O Si Si Si O O Si Si O Si O O O Si O O O Si O Si O O Si O O O Si O O Hf O O O Hf O Hf O O O O O O Hf O O Hf O O O O O Hf O Hf O Hf O Hf O Hf Hf O Hf Hf Hf O Hf O O Hf O O Hf O Hf O Hf O O O O O O O O Hf Hf O Hf O O O O Hf O Hf O O O O Dy O Dy O O Pr O Pr O Dy Pr Dy O Pr O O O O O", "tags": "10111001000001111011110001100110010111100010001010000010110100100001101012122121121112211211112112221122221222212121212211221221111211122221121211111111111111111111", "positions_angstrom": [[6.985, 7.684, 11.818], [4.267, 9.809, 9.065], [3.129, 1.199, 12.068], [2.895, 3.664, 14.456], [1.938, 2.11, 12.609], [1.011, 0.326, 7.018], [6.202, 9.382, 7.145], [9.469, 9.346, 12.778], [4.406, 6.244, 7.487], [1.91, 1.123, 5.917], [3.037, 5.492, 7.878], [6.726, 3.792, 5.457], [10.164, 8.204, 6.905], [1.025, 6.418, 10.341], [9.259, 7.888, 13.474], [3.015, 10.191, 12.746], [8.885, 3.92, 11.491], [7.624, 4.59, 7.875], [2.15, 9.057, 10.529], [6.047, 10.172, 12.228], [4.573, 1.777, 12.601], [2.979, 1.032, 10.473], [8.337, 10.475, 8.136], [10.288, 6.881, 9.447], [7.386, 8.302, 9.184], [1.89, 3.992, 9.636], [8.778, 9.453, 11.269], [5.408, 3.419, 7.739], [9.9, 5.67, 8.441], [1.973, 9.027, 12.142], [5.814, 8.596, 12.499], [10.489, 1.35, 7.724], [3.357, 1.663, 6.443], [1.946, 5.152, 10.752], [8.288, 2.269, 6.804], [1.458, 4.664, 12.24], [3.416, 5.793, 10.884], [6.525, 1.651, 14.176], [8.014, 8.168, 10.673], [9.252, 4.658, 5.953], [2.946, 2.609, 7.724], [0.332, 9.541, 6.292], [4.541, 8.084, 11.642], [2.288, 4.052, 8.053], [7.985, 3.82, 6.485], [8.599, 2.178, 9.439], [7.904, 2.977, 10.685], [4.647, 9.438, 7.524], [2.792, 10.184, 9.579], [0.233, 6.815, 6.27], [1.908, 10.267, 8.242], [6.268, 4.406, 8.728], [8.918, 1.454, 8.042], [4.84, 5.424, 6.121], [6.173, 1.218, 12.663], [10.433, 8.205, 8.52], [2.338, 7.545, 12.693], [6.587, 3.828, 10.166], [7.622, 9.087, 7.799], [9.113, 6.965, 10.57], [4.16, 0.255, 6.671], [5.475, 5.844, 8.695], [1.672, 3.494, 13.446], [4.175, 7.852, 7.277], [10.364, 5.351, 6.909], [8.543, 8.26, 6.746], [1.026, 4.237, 7.052], [3.72, 6.772, 12.139], [8.083, 4.517, 14.564], [4.233, 2.712, 5.527], [7.196, 1.873, 11.639], [5.255, 3.833, 6.142], [0.322, 5.749, 18.4], [6.623, 0.557, 23.951], [9.625, 4.081, 18.639], [6.626, 4.056, 23.961], [1.372, 0.554, 23.952], [4.304, 0.958, 16.33], [2.668, 9.297, 23.582], [2.942, 6.023, 18.199], [6.856, 5.804, 19.866], [9.394, 2.304, 22.192], [5.519, 0.539, 20.309], [7.106, 6.854, 15.804], [5.531, 4.108, 20.325], [9.065, 7.556, 24.004], [6.672, 5.803, 21.999], [6.728, 2.295, 19.929], [8.02, 3.876, 19.829], [6.668, 9.306, 21.994], [1.712, 5.827, 19.901], [0.383, 9.187, 18.35], [2.836, 7.626, 20.109], [2.734, 4.09, 20.074], [6.672, 2.313, 21.997], [8.271, 5.769, 18.234], [7.466, 5.008, 16.403], [1.42, 5.8, 21.999], [2.67, 2.3, 23.585], [6.624, 7.558, 23.953], [6.869, 9.316, 19.789], [0.258, 4.046, 20.366], [7.92, 9.303, 23.578], [4.14, 9.299, 22.192], [0.006, 0.554, 22.478], [7.921, 2.302, 23.582], [7.996, 7.505, 20.116], [7.92, 5.803, 23.584], [2.669, 5.798, 23.587], [0.005, 7.553, 22.478], [3.814, 7.55, 24.009], [4.201, 0.664, 18.474], [3.818, 4.049, 24.011], [8.009, 0.742, 19.609], [5.254, 7.551, 22.482], [0.266, 7.532, 20.328], [4.143, 5.801, 22.199], [9.617, 0.367, 18.438], [1.372, 7.55, 23.954], [0.009, 4.054, 22.482], [2.931, 2.29, 18.249], [1.722, 9.37, 19.926], [9.065, 0.551, 24.003], [9.392, 9.304, 22.186], [5.55, 4.374, 16.099], [3.813, 0.545, 24.005], [1.423, 2.31, 21.998], [3.867, 7.678, 16.392], [9.152, 0.549, 16.533], [0.29, 0.47, 20.303], [4.262, 7.627, 18.594], [5.259, 4.053, 22.486], [2.964, 9.332, 18.164], [1.644, 2.313, 19.847], [5.628, 5.983, 18.28], [4.145, 2.303, 22.198], [1.418, 9.301, 21.995], [9.068, 4.052, 24.005], [5.254, 0.551, 22.479], [8.3, 9.133, 18.247], [9.475, 7.467, 18.69], [1.376, 4.053, 23.96], [0.084, 2.255, 18.454], [9.393, 5.803, 22.195], [0.536, 9.583, 12.472], [1.52, 7.834, 16.824], [5.6, 2.263, 18.309], [4.22, 4.125, 18.487], [0.201, 3.544, 14.096], [5.514, 7.591, 20.298], [9.449, 5.467, 13.024], [8.675, 3.453, 16.936], [8.923, 2.144, 14.889], [2.843, 0.576, 20.067], [5.078, 6.453, 15.198], [8.394, 8.855, 15.651], [4.708, 2.655, 15.097], [4.426, 5.938, 13.267], [3.724, 9.634, 15.16], [9.859, 7.468, 16.618], [8.882, -0.046, 13.777], [5.611, 8.429, 14.086], [1.626, 9.126, 15.268], [5.527, 9.352, 18.301]]}, "notes_on_the_results": {"known_limit": "Where our DFT code holds a lanthanide's 4f shell in the core, it uses pslibrary's PAW files with an added f projector. That projector was set by agreement with VASP, so a repeat in VASP isn't wholly independent. "}, "run_times": ["melt and quench of 2 cells with the learned potential PET-MAD, 64 runs (164 atoms): 3,172 to 6,674 s each on 4 vCPUs (AMD EPYC, Intel Xeon).", "r²SCAN relaxation in our DFT code, 128 runs (164 atoms): 151 to 1,107 s each on 16 vCPUs (AMD EPYC, Intel Xeon).", "HSE06 single point in our DFT code, 4 runs (164 atoms): 592 to 872 s each on 16 vCPUs (AMD EPYC, Intel Xeon)."]}